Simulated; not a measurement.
{"formula": "Cu2ZnSiS4", "space_group": "Pmn2_1", "property": "the band gap as a Kohn–Sham gap plus an explicit derivative discontinuity", "method": {"name": "the GLLB-SC potential, starting from the crystal as relaxed in r²SCAN", "program": "GPAW 26.7.0", "run_in": "GLLB-SC", "in_general": "Kuisma and colleagues' potential (2010) models exact exchange, and jumps when an electron is added. It runs self-consistently on the ground state's structure, in any antiferromagnetic order, without spin–orbit coupling. Against measured gaps (Tran and Blaha's list, 2017), at measured cells, ours err by 0.35 eV without bias for 29 common s–p semiconductors. They average 0.8 eV too high for 19 wide-gap insulators, and 0.9 too low for four copper(I) compounds. GPAW gives the levels and the discontinuity, and our own scripts find the band edges. Any check in JDFTx uses pseudopotentials from an atomic solver of our own, since it can't read GPAW's files."}, "structure": {"cell": {"a": 7.311, "b": 6.41, "c": 6.116}, "sites": [["Cu", "4b", 0.248, 0.1717, 0], ["Zn", "2a", 0, 0.3483, 0.4908], ["Si", "2a", 0, 0.6702, 0.9897], ["S", "2a", 0, 0.3553, 0.8738], ["S", "2a", 0, 0.6804, 0.3405], ["S", "4b", 0.2371, 0.8341, 0.8712]], "relaxed_in": "r²SCAN", "starting_structure": "a measured one from the Crystallography Open Database"}, "values": {"band_gap_in_GLLB-SC_in_eV": 2.97, "excess_of_the_least_direct_gap_over_the_band_gap_in_GLLB-SC_in_eV": 0}, "notes_on_the_results": {"notes": ["Band gap in GLLB-SC, by GPAW, on the structure that r²SCAN gave: 2.97 eV, direct, at Γ.", "The Kohn–Sham levels lie 2.15 eV apart, and the derivative discontinuity raises the empty ones by 0.83 eV.", "Band gap in r²SCAN itself, by our DFT code in the ground state: 1.79 eV, direct, at Γ."]}, "run_times": {"this_calculation": ["GPAW, GLLB-SC ground state and band-edge search (16 atoms, 36 k-points): 5.0 min on 16 vCPUs (AMD EPYC)."]}}